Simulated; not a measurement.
{"formula": "YMnO3", "space_group": "P6_3cm", "property": "the band gap in LAK, TASK, mTASK or HLE17, semilocal stand-ins for a hybrid", "method": {"name": "a meta-GGA made for gaps, starting from the crystal as relaxed in r²SCAN+U (U = 1.7 eV on Mn)", "program": "VASP 6.6.1", "settings": {"functional": "mTASK"}, "run_in": "mTASK", "in_general": "Each meta-GGA is self-consistent on the ground state's structure and magnetic order, without spin–orbit coupling. Against measured gaps, our mean signed errors for s–p semiconductors and for insulators over 4.5 eV were: TASK +0.1 and −0.5 eV, mTASK +0.4 and +0.5, LAK −0.2 and −2.4, HLE17 −0.3 and −1.7, and r²SCAN −0.6 and −2.5. All were low for oxides with empty d shells, and TASK averaged −0.7 in oxides and fluorides. VASP gives the levels, and our own scripts find the band edges. Any check in GPAW calls Libxc through a wrapper of our own for LAK and HLE17, and makes some of its PAW files afresh."}, "values": {"band_gap_in_mTASK_in_eV": 1.05, "excess_of_the_least_direct_gap_over_the_band_gap_in_mTASK_in_eV": 0}, "structure": {"cell": {"a": 6.138, "c": 11.446}, "sites": [["Y", "2a", 0, 0, 0], ["Y", "4b", "1/3", "2/3", 0.044], ["Mn", "6c", 0.3338, 0, 0.2753], ["O", "2a", 0, 0, 0.2986], ["O", "4b", "1/3", "2/3", 0.2561], ["O", "6c", 0.3066, 0, 0.1122], ["O", "6c", 0.3596, 0, 0.4383]], "relaxed_in": "r²SCAN+U (U = 1.7 eV on Mn)", "starting_structure": "a measured one from the Crystallography Open Database"}, "notes_on_the_results": {"notes": ["Band gap in mTASK, by VASP, on the structure and in the magnetic order that r²SCAN+U gave: 1.05 eV, direct, at Γ. Both edges belong to the majority spin. It has no U, but was started by a run in r²SCAN with one, in the ground state's filling of the d orbitals, and kept that filling.", "Band gap in r²SCAN+U itself, by our DFT code in the ground state: 1.30 eV, direct, at Γ.", "Moments within atomic spheres in mTASK: Mn 3.41 μB (r²SCAN+U has 3.25)."], "on_the_method": {"caveats": ["Its ground state is ferrimagnetic by opposed spins, unequal in size or number, on sites that are all alike in the starting structure."]}}, "run_times": {"this_calculation": ["VASP, mTASK ground state and band-edge search, including its r²SCAN+U start (30 atoms, 32 k-points, spin-polarised): 51 min on 16 vCPUs (AMD EPYC)."]}}